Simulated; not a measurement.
{"formula": "Sc4Pt3Sn", "space_group": "R-3m", "property": "plasma frequency and Fermi velocity", "method": {"name": "r²SCAN", "program": "The DFT code and BoltzTraP2 26.3.1", "known_error": "In our tests on 28 metals, its plasma frequencies missed the measured ones by 13% in the median and were mostly too high, most of all in the magnets Fe and FeSn, at 1.7 and 2.6 times the measured."}, "notes": ["BoltzTraP2 interpolated the bands from 1030 irreducible k-points. The sums over the Fermi surface are at 300 K, without spin–orbit coupling. The plasma frequency is Drude's, unscreened. All electrons are taken to have one mean free path λ, which isn't calculated. Correlations that make electrons heavier are left out."], "values": {"plasma_frequency_eV": 3.97, "rms_fermi_velocity_1e5_m_per_s": 4.43, "resistivity_times_mean_free_path_1e-16_ohm_m2": 14.6, "lowest_plasma_frequency_eV": 3.37, "highest_plasma_frequency_eV": 4.24, "resistivity_times_mean_free_path_along_best_axis_1e-16_ohm_m2": 13.0, "resistivity_times_mean_free_path_along_worst_axis_1e-16_ohm_m2": 19.4}, "structure": {"cell": {"a": 4.732, "c": 23.292}, "sites": [["Sc", "6c", 0, 0, 0.1172], ["Sc", "6c", 0, 0, 0.3695], ["Pt", "3a", 0, 0, 0], ["Pt", "6c", 0, 0, 0.2399], ["Sn", "3b", 0, 0, 0.5]], "relaxed_in": "r²SCAN", "starting_structure": "a calculated one from the Alexandria database"}, "ground_state": {"method": "r²SCAN", "program": "dft", "energy_above_hull_meV_per_atom": 68, "magnetic_order": "none"}, "notes_on_the_results": {"notes": ["The plasma frequency is 4.24 eV in the ab plane and 3.37 along c, with a root mean square of 3.97. On their own k-mesh, these sums have 0.58 states per eV and atom at the Fermi level.", "The resistivity times λ is 13.0 × 10⁻¹⁶ Ω m² in the ab plane and 19.4 along c, with a harmonic mean of 14.6."]}, "run_times": {"this_property": ["r²SCAN single point with band energies, 2 runs (8 atoms, 338 k-points): 14 s (bands at 58 k-points) and 21 s (bands at 144 k-points) on 4 vCPUs (AMD EPYC).", "r²SCAN single point with band energies, 5 runs (8 atoms, 338 k-points): from 13 s (bands at 320 k-points) to 21 s (bands at 1,030 k-points) on 16 vCPUs (AMD EPYC), summing to 76 s.", "BoltzTraP2, band interpolation and Boltzmann transport, 4 runs (8 atoms, 5 bands): from 4 s (58 irreducible k-points) to 9 s (1,030 irreducible k-points) on 4 vCPUs (AMD EPYC), summing to 22 s.", "Together these used 24 vCPU-minutes."]}}